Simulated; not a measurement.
{"formula": "C7H3KN2O6", "space_group": "C2/c", "property": "band gap", "method": {"name": "HSE06, without phonons or spin–orbit coupling, but for the values that name the coupling", "program": "dft", "known_error": "In our tests on 150 semiconductors to which it gave 1 to 4 eV, HSE06 missed the measured gap by 0.3 eV on average, and was up to about 1 eV too narrow in ionic ones."}, "notes": ["Coordinates of k are in the reciprocal axes of the conventional cell."], "caution": "The crystal's structure or ground state is in some doubt; see the notes after the results.", "values": {"band_gap_eV": 3.31, "gap_type": "direct", "valence_top_at": "zone-boundary point k = (0, 1, 0)", "conduction_bottom_at": "zone-boundary point k = (0, 1, 0)", "least_direct_gap_eV": 3.31, "band_gap_with_spin_orbit_eV": 3.31}, "structure": {"cell": {"a": 9.814, "b": 17.765, "c": 7.04, "beta": 135.28}, "sites": [["K", "4e", 0, 0.0441, 0.25], ["C", "4e", 0, 0.6258, 0.25], ["C", "4e", 0, 0.7844, 0.25], ["C", "4e", 0, 0.8698, 0.25], ["C", "8f", 0.0584, 0.2549, 0.969], ["C", "8f", 0.061, 0.333, 0.9666], ["O", "8f", 0.0264, 0.0984, 0.9332], ["O", "8f", 0.1292, 0.4427, 0.1962], ["O", "8f", 0.2082, 0.3371, 0.4066], ["N", "8f", 0.137, 0.3739, 0.2058], ["H", "4e", 0, 0.5649, 0.25], ["H", "8f", 0.1038, 0.2246, 0.1397]], "relaxed_in": "r²SCAN+rVV10", "starting_structure": "a measured one from the Crystallography Open Database"}, "ground_state": {"method": "r²SCAN+rVV10", "program": "dft", "energy_above_hull_meV_per_atom": 507, "band_gap_eV": 1.99, "magnetic_order": "none"}, "notes_on_the_results": {"notes": ["The conduction bands are as low at Γ, to within 0.01 eV.", "Spin–orbit coupling doesn't change the gap in r²SCAN on this structure, and so is taken not to change HSE06's.", "The remaining notes are on the crystal's structure and ground state.", "Its volume ends 7% smaller than in the measured structure from which it began."]}, "run_times": {"this_property": ["HSE06 single point with band energies (38 atoms, 24 k-points, bands at 2 k-points): 38 s on 16 vCPUs (AMD EPYC).", "r²SCAN single point (38 atoms, 24 k-points): 13 s on 4 vCPUs (AMD EPYC).", "r²SCAN single point (38 atoms, 105 k-points): 12 s on 16 vCPUs (AMD EPYC).", "r²SCAN single point with band energies, 2 runs (38 atoms, 24 k-points): 7 s (bands at 6 k-points) and 13 s (bands at 69 k-points) on 16 vCPUs (AMD EPYC).", "r²SCAN+SOC single point with band energies (38 atoms, 24 k-points, with a search for the band edges over many further k-points): 24 s on 16 vCPUs (AMD EPYC).", "Together these used 26 vCPU-minutes.", "Of these, the runs added for a study of the band edges with spin–orbit coupling (methods run: r²SCAN, r²SCAN+SOC) used 16 vCPU-minutes.", "A calculation may also rest on runs that weren't added for it."]}}